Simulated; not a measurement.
{"formula": "La6NiGe2", "space_group": "P-62m", "property": "relaxed structure and formation energy", "method": {"name": "r²SCAN", "program": "dft", "known_error": "On alloys and other crystals with few anions or none in our tests, it missed measured formation enthalpies by 0.05 eV per atom and volumes by 1.5% on average. Its competing phases and elements may have used any of our builds. Put on one zero, their energies agreed within 0.13 meV per atom in nine of ten, but about one magnetic run in fifty ended in another state."}, "notes": ["A learned potential took the relaxation's first steps, and DFT finished it. No distortion of lower symmetry was looked for, except any that an order of spins or orbitals brings, so the crystal may be unstable against one.", "The hull is built from a list of measured and predicted phases of these elements, in the same method. Most of those were relaxed by a learned potential and then loosely by DFT, which in a few left the potential's cell as it was.", "In our tests the cohesive energies of 22 transition metals missed by 0.4 eV per atom on average, and a compound carries its elements' errors in proportion.", "The states at the Fermi level are averaged over about 0.1 eV.", "A label such as La1 counts that element's sites, in the structure's order.", "The formation energy is relative to double hcp La, ferromagnetic fcc Ni and diamond Ge.", "Our list of phases has no other structure of this formula, so none was compared."], "values": {"formation_energy_eV_per_atom": -0.554, "energy_above_hull_meV_per_atom": 34, "cohesive_energy_eV_per_atom": 4.55, "band_gap_eV": 0.0, "states_at_fermi_level_per_eV_per_atom": 1.12, "unenhanced_sommerfeld_coefficient_mJ_per_K2_per_mol_of_atoms": 2.63, "density_g_per_cm3": 6.78, "volume_Å3_per_atom": 28.23, "magnetic_order": "none", "dimensions_of_bonding": 3, "is_polar": false, "nearest_neighbours_Å": {"La–Ni": 2.9, "La–Ge": 3.21}, "neighbours": {"La1": "4 Ge at 3.27 Å, 6 La (2 at 3.49 and 4 at 3.80 Å) and 1 Ni at 3.57 Å", "La2": "2 Ni at 2.90 Å (99° apart), 2 Ge at 3.21 Å and 8 La (2 at 3.25, 2 at 3.49 and 4 at 3.80 Å)", "Ni": "9 La (6 at 2.90 and 3 at 3.57 Å)", "Ge": "9 La (3 at 3.21 and 6 at 3.27 Å) [tricapped trigonal prism]"}, "lowest_mixture_of_other_formulas": [{"formula": "La5NiGe2", "space_group": "Pbam", "share_of_atoms": 0.444, "formation_energy_eV_per_atom": -0.659, "structure_is_from": "Alexandria"}, {"formula": "La7Ge3", "space_group": "P6_3mc", "share_of_atoms": 0.37, "formation_energy_eV_per_atom": -0.696, "structure_is_from": "Alexandria"}, {"formula": "La7Ni3", "space_group": "P6_3mc", "share_of_atoms": 0.185, "formation_energy_eV_per_atom": -0.2, "structure_is_from": "the Materials Project"}], "energy_above_that_mixture_meV_per_atom": 34}, "structure": {"cell": {"a": 8.139, "c": 4.429}, "sites": [["La", "3f", 0.4383, 0, 0], ["La", "3g", 0.7695, 0, 0.5], ["Ni", "1a", 0, 0, 0], ["Ge", "2d", "1/3", "2/3", 0.5]], "relaxed_in": "r²SCAN", "before_relaxation": {"source": "a calculated one from the Alexandria database", "space_group": "P-62m", "cell": {"a": 8.185, "c": 4.389}, "sites": [["La", "3f", 0.4328, 0, 0], ["La", "3g", 0.7643, 0, 0.5], ["Ni", "1a", 0, 0, 0], ["Ge", "2d", "1/3", "2/3", 0.5]]}}, "notes_on_the_results": {"notes": ["The relaxed crystal is itself among the listed phases, one from Alexandria.", "No lower state came from starting with parallel or opposed spins. The first, coarse run had moments, which died in the relaxation."]}, "run_times": {"relaxation_and_ground_state": ["The learned potential PET-OMat, first guess at the structure, which DFT may not use (9 atoms): 9 s on 4 vCPUs (AMD EPYC).", "r²SCAN single point, 11 runs (9 atoms): from 14 s (200 k-points, light settings) to 1.7 min (200 k-points, spin-polarised, light settings) on 4 vCPUs (AMD EPYC), summing to 9.3 min.", "r²SCAN relaxation, 2 runs (9 atoms, 225 k-points, spin-polarised, 6 steps): 35 to 38 s each on 16 vCPUs (AMD EPYC).", "r²SCAN single point with band energies (9 atoms, 225 k-points, bands at 98 k-points): 17 s on 16 vCPUs (AMD EPYC).", "Together these used 62 vCPU-minutes."]}}